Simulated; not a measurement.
{"formula": "ZnS", "space_group": "F-43m", "property": "the elastic constants, and the bulk, shear and Young's moduli", "method": {"name": "small strains, starting from the crystal as relaxed in PBE", "program": "our DFT code", "run_in": "PBE", "as_run": ["Our DFT code strained the relaxed crystal, in PBE."], "in_general": "The cell is strained slightly along each independent direction, its atoms are relaxed, and the elastic constants are read from the stresses, in the ground state's own method and magnetic order. The moduli are Hill's means for a dense polycrystal at 0 K. They say how a perfect crystal gives at first, and nothing of when it yields or breaks. Our DFT code, VASP or ABINIT gives the forces and stresses, and our own scripts fit the constants to them. Outside our DFT code they also relax the atoms, and they correct VASP's stress for its cutoff."}, "notes": ["Our DFT code strained the relaxed crystal, in PBE."], "values": {"bulk_modulus_in_GPa": 69, "shear_modulus_in_GPa": 33, "Young's_modulus_in_GPa": 86}, "structure": {"cell": {"a": 5.444}, "sites": [["Zn", "4a", 0, 0, 0], ["S", "4c", 0.25, 0.25, 0.25]], "relaxed_in": "PBE", "starting_structure": "a measured one from the Crystallography Open Database"}, "notes_on_the_results": {"notes": ["Elastic constants in GPa (atoms relaxed under strains of about 1%): C₁₁ = 96.8, C₁₂ = 55.7, C₄₄ = 46.0.", "A polycrystal, by Hill's mean: bulk modulus 69.4 GPa, shear modulus 33.3 GPa, Young's modulus 86.1 GPa, Poisson's ratio 0.29."]}, "run_times": {"this_calculation": ["Our DFT code, PBE relaxation in a fixed cell for the elastic constants, 2 runs (2 atoms, 432 k-points, 3 steps): 10 s each on 4 vCPUs (Intel Xeon)."]}}